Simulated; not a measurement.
{"formula": "Ag3Sb", "space_group": "Pmmn", "property": "optical response and colour of a metal", "method": {"name": "r²SCAN", "program": "dft", "known_error": "In our tests on 21 metals, its reflectance near 633 nm missed the measured one by 4 percentage points in the median, but by 19 to 28 in copper, TiN and AuAl₂, and in an earlier test by 38 in VN."}, "notes": ["The spectrum is that of independent particles, without local fields or spin–orbit coupling. The free electrons' damping isn't calculated, but taken as 0.1 eV. The transitions between bands are smeared by 0.1 eV, and their lifetimes, which would smooth peaks and dips, are left out.", "A reflectance is a flat surface's at normal incidence, and the colour is that of its mirror reflection in daylight. They and ε are means over polarisations. The film is free-standing and has that mean ε, and the sunlight is AM1.5G. The sphere is far smaller than the wavelength, and a value for a range is a mean over photon energy. The dip is the lowest clear local minimum from 390 to 750 nm, and its place is only rough.", "r²SCAN puts the filled d bands of Ag too high, so any transitions from them begin too low, in a true metal by some tenths of an eV.", "The lowest plasmon is taken as the first energy at which ε₁ rises through zero with an ε₂ under 2, or under 5 if that zero is sharp. The strongest peak of energy loss can lie far higher. Over 8 eV ε₁ often grazes zero, so the plasmon can be many eV wide, and another zero could have counted. Its energy hasn't been tested against measurement."], "structure": {"origin_choice": 2, "cell": {"a": 4.872, "b": 5.999, "c": 5.327}, "sites": [["Ag", "2a", 0.25, 0.25, 0.1734], ["Ag", "4e", 0.25, 0.0016, 0.6534], ["Sb", "2b", 0.25, 0.75, 0.1711]], "relaxed_in": "r²SCAN", "starting_structure": "a measured one from the Crystallography Open Database"}, "values": {"unscreened_plasma_energy_of_free_electrons_eV": 3.36, "least_unscreened_plasma_energy_over_polarisations_eV": 3.05, "polarisation_of_plasmon_and_onset": "along a", "lowest_plasmon_eV": 10.83, "interband_onset_eV": null, "reflectance_percent": {"450 nm": 60, "550 nm": 60, "633 nm": 58, "650 nm": 57}, "permittivity_at_633_nm": {"ε1": 2.0, "ε2": 28}, "dip_in_reflectance": {"wavelength_nm": 690, "reflectance_percent": 56}, "interband_ε2": {"0.5 eV": 43, "0.75 eV": 30, "1 eV": 40, "1.25 eV": 42, "1.5 eV": 30, "2 eV": 28, "3 eV": 15, "5 eV": 4.9}, "colour_CIELAB": {"L*": 82, "a*": -2, "b*": 0, "C*": 2}, "sunlight_absorbed_by_an_opaque_piece_percent": 39, "daylight_through_a_10_nm_film_percent": 16, "width_of_hyperbolic_range_eV": 0.0, "absorption_of_a_small_sphere_in_water_um2_per_um3": {"400 to 700 nm": 12, "700 to 1350 nm": 4.1}, "mean_interband_ε2_from_800_to_2500_nm": 37}, "ground_state": {"method": "r²SCAN", "program": "dft", "energy_above_hull_meV_per_atom": 44, "magnetic_order": "none"}, "notes_on_the_results": {"notes": ["The free electrons' plasma energy is 3.36 eV (3.7 along a, 3.3 along b and 3.1 along c). The plasmon is given for light polarised along a, where the crystal conducts best. That polarisation's ε₁ first rises through zero at 0.71 eV, but with an ε₂ of 33 that is too damped to count as a plasmon. The lowest zero that is sharp, or has little loss, is the plasmon at 10.83 eV.", "Up to 8 eV, the mean ε₂ of the transitions between bands has a local peak of 47 at 1.2 eV. For light polarised along a, the ε₂ of the transitions between bands is already over 1 at 0.3 eV, the lowest energy that is looked at, so no onset is given. A clear window, in which it stays under 1 just above the plasmon, is looked for only where the plasmon lies under 5 eV.", "At 633 nm, by axis, ε is −2.5 + 31i along a, 7.6 + 25i along b and 1.1 + 29i along c. Depending on the polarisation, it reflects 62% along a, 54% along b and 59% along c, a contrast of 8 points.", "The absorption of a small sphere of it in water has no strong, clear peak between 0.5 and 5 eV, but rises to 107 μm² per μm³ by 5 eV. The sphere's plasmon needs ε₁ near −3.5 and a small ε₂.", "From 1.29 eV to 1.77 eV, ε₁ is negative for one polarisation and positive for another, and that is the widest of several such stretches. But to count as hyperbolic it has to be larger in size than ε₂ in both, and no such range is 0.05 eV wide. Within that stretch it comes nearest at 1.52 eV, where ε is −0.33 + 31i along a, 3.8 + 25i along b and −4.8 + 34i along c."]}, "run_times": {"this_property": ["r²SCAN single point with independent-particle optics (8 atoms, 420 k-points, 46 empty bands): 43 min on 4 vCPUs (AMD EPYC)."]}}